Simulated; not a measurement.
{"formula": "Zr5Si4", "space_group": "P4_12_12", "property": "dilute substitutional solute", "of": {"solute": "P"}, "method": {"name": "r²SCAN supercell, relaxed in a fixed cell and corrected for its strain", "program": "dft", "known_error": "In pure non-magnetic metals, plain r²SCAN missed 22 measured heats of solution by 0.13 eV on average and up to 0.5, 32 changes of volume by 0.6 Å³ and up to 3.8, with transition metals' the worst, and 18 bindings with a vacancy by 0.07 eV and up to 0.2, and all three heats at saturation were 0.3 to 0.7 eV too high; no compound was checked."}, "notes": ["One atom of P took the place of one of Si or Zr in a supercell of 72 atoms that repeats every 10.1 Å, and the atoms were relaxed in the fixed cell. Each of five unlike sites was calculated.", "An element's sites are numbered in the order in which the structure lists them."], "caution": "Some of these results are doubtful; see the notes after them.", "structure": {"cell": {"a": 7.14, "c": 13.063}, "sites": [["Zr", "4a", 0.1758, 0.1758, 0], ["Zr", "8b", 0.0009, 0.6485, 0.714], ["Zr", "8b", 0.0012, 0.855, 0.1233], ["Si", "8b", 0.052, 0.3, 0.8116], ["Si", "8b", 0.1479, 0.7951, 0.9279]], "relaxed_in": "r²SCAN", "starting_structure": "a calculated one from the Materials Project"}, "values": {"replaces": "Si", "site": ["Si", "8b", 0.052, 0.3, 0.8116], "heat_of_solution_from_its_element_eV": -2.35, "chemical_potential_of_the_replaced_atom_for_that_heat_from_its_element_eV": -1.24, "heat_of_solution_at_saturation_eV": 0.08, "change_of_volume_Å3_per_solute_atom": -3.4}, "ground_state": {"method": "r²SCAN", "program": "dft", "energy_above_hull_meV_per_atom": 0, "magnetic_order": "none"}, "notes_on_the_results": {"notes": ["Its heat of solution on Si1 is −2.35 eV, counted from black P (space group Cmce; measured enthalpies usually start from red P or else from white P, which lies higher), so dissolving it gives off heat. That is for the growth of the host that favours the solute most, with a chemical potential, counted from the element at 0 K, of −1.24 eV for Si, in equilibrium with solid ZrSi from the Materials Project and solid Zr₃Si₂ from the Materials Project. The heat would be −2.29 eV on Si2, 1.74 eV on Zr1, 2.57 eV on Zr2 and 2.74 eV on Zr3, in the growth that favours each. At saturation the heat on Si1 is 0.08 eV, with chemical potentials, counted from the elements at 0 K, of −2.43 eV for P and −1.24 eV for Si, in equilibrium with solid ZrSi from the Materials Project, solid Zr₃Si₂ from the Materials Project and solid Zr₅Si₂P₂ from Alexandria. That heat depends on how stable solid Zr₅Si₂P₂ really is, for which only a predicted structure was used. The higher the heat at saturation, the less dissolves.", "With the P on Si1, relaxing moves the nearest atoms: 1 Si by 0.05 Å outwards; 7 Zr by 0.02 Å inwards on average. The P ends 0.05 Å off the site, and as nearest neighbours has 1 Si at 2.59 Å and 8 Zr at 2.65 to 3.08 Å. By the cell's stress and the host's bulk modulus, each atom of P would shrink the crystal by 3.4 Å³, or 18% of a mean atom's volume. This state has no moments, and no run started with one on the solute.", "On Si2 the P would change the volume by −3.0 Å³, and has 1 Si at 2.57 Å and 7 Zr at 2.61 to 3.05 Å. On Zr1 it would change the volume by −1.4 Å³, ends 1.04 Å off the site, and has 1 Si at 2.29 Å and 4 Zr at 2.61 to 2.72 Å. On Zr2 it would change the volume by +6.3 Å³, ends 1.29 Å off the site, and has 1 Si at 2.23 Å and 1 Zr at 2.67 Å. On Zr3 it would change the volume by −0.6 Å³, ends 0.97 Å off the site, and has 3 Si at 2.34 to 2.42 Å and 2 Zr at 2.57 to 2.61 Å.", "No site between the atoms was calculated. Each cell was relaxed again after the P had been pushed 0.3 Å off its place, so that no symmetry could hold it. That lowered the cell's energy by 0.84 eV for the lone P on Zr1, and the results above are for that form. A lower form may still have been missed. Zero-point motion and the entropy of vibrations are left out."]}, "run_times": {"this_property": ["Choice of a supercell: 2 s on 16 vCPUs (AMD EPYC).", "r²SCAN single point, 3 runs (36 atoms, 192 k-points): 95 s to 2.1 min each on 4 vCPUs (Intel Xeon 6975P-C), summing to 5.6 min.", "r²SCAN single point, 12 runs (72 atoms): from 86 s (18 k-points, spin-polarised) to 4.2 min (96 k-points) on 16 vCPUs (AMD EPYC), summing to 31 min.", "r²SCAN relaxation in a fixed cell, 16 runs (72 atoms, 18 k-points): from 41 s (4 steps) to 3.2 min (11 steps) on 16 vCPUs, summing to 22 min.", "Together these used 15 vCPU-hours.", "Its runs, timed or not, include those on the perfect crystal, but not any shared ones behind its elements' energies and its competing phases."]}}